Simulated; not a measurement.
{"formula": "Ba2Zn3InGa4", "space_group": "P-4m2", "property": "relaxed structure and formation energy", "method": {"name": "r²SCAN", "program": "dft", "known_error": "On alloys and other crystals with few anions or none in our tests, it missed measured formation enthalpies by 0.05 eV per atom and volumes by 1.5% on average. Its competing phases and elements may have used any of our builds. Put on one zero, their energies agreed within 0.13 meV per atom in nine of ten, but about one magnetic run in fifty ended in another state."}, "notes": ["A learned potential took the relaxation's first steps, and DFT finished it. No distortion of lower symmetry was looked for, except any that an order of spins or orbitals brings, so the crystal may be unstable against one.", "The hull is built from a list of measured and predicted phases of these elements, in the same method. Most of those were relaxed by a learned potential and then loosely by DFT, which in a few left the potential's cell as it was.", "The states at the Fermi level are averaged over about 0.1 eV.", "A label such as Zn1 counts that element's sites, in the structure's order.", "Our list of phases has no other structure of this formula, so none was compared."], "values": {"formation_energy_eV_per_atom": -0.408, "energy_above_hull_meV_per_atom": 40, "cohesive_energy_eV_per_atom": 2.63, "band_gap_eV": 0.0, "states_at_fermi_level_per_eV_per_atom": 0.36, "unenhanced_sommerfeld_coefficient_mJ_per_K2_per_mol_of_atoms": 0.86, "density_g_per_cm3": 6.28, "volume_Å3_per_atom": 22.84, "magnetic_order": "none", "dimensions_of_bonding": 3, "is_polar": false, "nearest_neighbours_Å": {"Zn–Ga": 2.63, "In–Ga": 2.76, "Ba–Ga": 3.45}, "neighbours": {"Ba": "8 Ga (4 at 3.45 and 4 at 3.53 Å), 6 Zn (4 at 3.47 and 2 at 3.65 Å) and 2 In at 3.65 Å", "Zn1": "4 Ga at 2.76 Å, 4 In at 3.20 Å and 4 Ba at 3.65 Å [distorted cuboctahedron]", "Zn2": "5 Ga (1 at 2.63 and 4 at 2.65 Å) and 4 Ba at 3.47 Å", "In": "4 Ga at 2.76 Å, 4 Zn at 3.20 Å and 4 Ba at 3.65 Å [distorted cuboctahedron]", "Ga1 and Ga2": "4 Zn at 2.65 Å, 4 Ga at 3.20 Å and 4 Ba at 3.53 Å", "Ga3": "3 Zn (1 at 2.63 and 2 at 2.76 Å), 2 In at 2.76 Å and 4 Ba at 3.45 Å"}, "lowest_mixture_of_other_formulas": [{"formula": "BaGa4", "space_group": "I4/mmm", "share_of_atoms": 0.365, "formation_energy_eV_per_atom": -0.509, "structure_is_from": "the Materials Project"}, {"formula": "BaZn13", "space_group": "Fm-3c", "share_of_atoms": 0.323, "formation_energy_eV_per_atom": -0.216, "structure_is_from": "the Materials Project"}, {"formula": "BaGa2", "space_group": "P6/mmm", "share_of_atoms": 0.162, "formation_energy_eV_per_atom": -0.577, "structure_is_from": "the Materials Project"}, {"formula": "BaIn2", "space_group": "Imma", "share_of_atoms": 0.15, "formation_energy_eV_per_atom": -0.655, "structure_is_from": "the Materials Project"}], "energy_above_that_mixture_meV_per_atom": 40}, "structure": {"cell": {"a": 4.532, "c": 11.124}, "sites": [["Ba", "2g", 0, 0.5, 0.2571], ["Zn", "1a", 0, 0, 0], ["Zn", "2g", 0, 0.5, 0.6228], ["In", "1b", 0.5, 0.5, 0], ["Ga", "1c", 0.5, 0.5, 0.5], ["Ga", "1d", 0, 0, 0.5], ["Ga", "2g", 0, 0.5, 0.8588]], "relaxed_in": "r²SCAN", "before_relaxation": {"source": "a calculated one from the Alexandria database", "space_group": "P-4m2", "cell": {"a": 4.58, "c": 11.222}, "sites": [["Ba", "2g", 0, 0.5, 0.2568], ["Zn", "1a", 0, 0, 0], ["Zn", "2g", 0, 0.5, 0.6239], ["In", "1b", 0.5, 0.5, 0], ["Ga", "1c", 0.5, 0.5, 0.5], ["Ga", "1d", 0, 0, 0.5], ["Ga", "2g", 0, 0.5, 0.8575]]}}, "notes_on_the_results": {"notes": ["The formation energy is relative to bcc Ba, hcp Zn, tetragonal In and α-Ga.", "No lower state came from starting with parallel spins."]}, "run_times": {"relaxation_and_ground_state": ["The learned potential PET-MAD, first guess at the structure, which DFT may not use (10 atoms): 9 s on 4 vCPUs (AMD EPYC).", "r²SCAN single point, 5 runs (10 atoms): from 11 s (144 k-points, light settings) to 21 s (384 k-points) on 4 vCPUs (AMD EPYC), summing to 79 s.", "r²SCAN relaxation (10 atoms, 192 k-points, 5 steps): 13 s on 16 vCPUs (AMD EPYC).", "r²SCAN single point with band energies (10 atoms, 196 k-points, bands at 121 k-points): 14 s on 16 vCPUs (AMD EPYC).", "Together these used 13 vCPU-minutes."]}}